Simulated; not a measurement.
{"formula": "Cu4Au5Ge", "space_group": "P4/mmm", "property": "plasma frequency and Fermi velocity", "method": {"name": "r²SCAN", "program": "The DFT code and BoltzTraP2 26.3.1", "known_error": "In our tests on 28 metals, its plasma frequencies missed the measured ones by 13% in the median and were mostly too high, most of all in the magnets Fe and FeSn, at 1.7 and 2.6 times the measured."}, "notes": ["BoltzTraP2 interpolated the bands from 364 irreducible k-points. The sums over the Fermi surface are at 300 K, without spin–orbit coupling. The plasma frequency is Drude's, unscreened. All electrons are taken to have one mean free path λ, which isn't calculated. Correlations that make electrons heavier are left out."], "structure": {"cell": {"a": 2.904, "c": 18.119}, "sites": [["Cu", "2g", 0, 0, 0.0951], ["Cu", "2g", 0, 0, 0.2851], ["Au", "1c", 0.5, 0.5, 0], ["Au", "2h", 0.5, 0.5, 0.1901], ["Au", "2h", 0.5, 0.5, 0.3805], ["Ge", "1b", 0, 0, 0.5]], "relaxed_in": "r²SCAN", "starting_structure": "a calculated one from the Alexandria database"}, "values": {"plasma_frequency_eV": 6.91, "rms_fermi_velocity_1e5_m_per_s": 9.89, "resistivity_times_mean_free_path_1e-16_ohm_m2": 10.7, "lowest_plasma_frequency_eV": 6.85, "highest_plasma_frequency_eV": 7.05, "resistivity_times_mean_free_path_along_best_axis_1e-16_ohm_m2": 10.2, "resistivity_times_mean_free_path_along_worst_axis_1e-16_ohm_m2": 11.7}, "ground_state": {"method": "r²SCAN", "program": "dft", "energy_above_hull_meV_per_atom": 63, "magnetic_order": "none"}, "notes_on_the_results": {"notes": ["The plasma frequency is 6.85 eV in the ab plane and 7.05 along c, with a root mean square of 6.91. On their own k-mesh, these sums have 0.29 states per eV and atom at the Fermi level.", "The resistivity times λ is 10.2 × 10⁻¹⁶ Ω m² in the ab plane and 11.7 along c, with a harmonic mean of 10.7."]}, "run_times": {"this_property": ["r²SCAN single point with band energies (10 atoms, 392 k-points, bands at 63 k-points): 26 s on 4 vCPUs (AMD EPYC).", "r²SCAN single point with band energies, 4 runs (10 atoms, 392 k-points): from 10 s (bands at 161 k-points) to 33 s (bands at 320 k-points) on 16 vCPUs, summing to 82 s.", "BoltzTraP2, band interpolation and Boltzmann transport, 3 runs (10 atoms, 8 bands): from 13 s (161 irreducible k-points) to 19 s (63 irreducible k-points) on 4 vCPUs (AMD EPYC), summing to 48 s.", "Together these used 27 vCPU-minutes."]}}